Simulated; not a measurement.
{"series": "CH3N(CH2)CH2*, on the clean faces of conductors", "what_changes": "the face", "about": "These values are gathered from the members' own records, and the series may have further members that aren't given here. A pair of members is compared in the methods that have both. The methods disagree on it if two put it in opposite orders, each by more than any stated margin, and it's otherwise too close to tell if one is within that margin. Signs are counted likewise. A percentage is null where the mean size is within the margin. Agreement between methods doesn't show that they're right.", "quantities": [{"quantity": "the energy of 3 CH4(g) + NH3(g) → CH3N(CH2)CH2* + 4 H2(g), in eV", "methods_and_checks": ["Plane-wave PAW DFT. rev-vdW-DF2 made the structures and vibrations, from starts that learned potentials proposed, and r²SCAN+rVV10, optB88-vdW and RPBE are single points on those structures. optB88-vdW is close kin to rev-vdW-DF2, so their agreement shows little, and RPBE has no dispersion, so it binds large fragments too weakly. A star marks what is adsorbed. Each fragment is alone in its cell on a clean face, where a film that grows is crowded and rough. Energies are electronic, with no zero-point energy unless they say so. Against 9 binding energies of H, O and small molecules on Ru, Rh and Ir, derived from measurements, the mean absolute error was 0.33 eV (29% of the mean size) in rev-vdW-DF2, 0.49 (43%) in r²SCAN+rVV10, 0.33 (29%) in optB88-vdW and 0.29 (25%) in RPBE. In rev-vdW-DF2, all of them were too strong. RPBE's error is mostly that of NH₃ and two alkanes, which it binds too weakly or not at all. In rev-vdW-DF2, 7 differences between them of over 0.2 eV (0.61 on average) were 25% off, and 100% had the right sign. So rev-vdW-DF2 missed our pass mark (0.2 eV and 25%, with differences under 50% off and 85% right in sign). Trends between faces are barely tested. No measured case had a halogen, a precursor or a large ligand, or was on Mo or a compound."], "members": [{"member": "Al₃Sc(111)", "rev-vdW-DF2": 2.34, "r²SCAN+rVV10": 2.67, "optB88-vdW": 2.28, "RPBE": 3.85}, {"member": "Cu(111)", "rev-vdW-DF2": 3.52, "r²SCAN+rVV10": 3.78, "optB88-vdW": 3.45, "RPBE": 5.04}, {"member": "IrAl(110)", "rev-vdW-DF2": 1.96, "r²SCAN+rVV10": 2.18, "optB88-vdW": 1.98, "RPBE": 3.55}, {"member": "Mo(110)", "rev-vdW-DF2": 1.61, "r²SCAN+rVV10": 1.81, "optB88-vdW": 1.69, "RPBE": 3.37}, {"member": "Ni(111)", "rev-vdW-DF2": 2.52, "r²SCAN+rVV10": 2.85, "optB88-vdW": 2.54, "RPBE": 4.37}, {"member": "NiAl(100)", "rev-vdW-DF2": 1.11, "r²SCAN+rVV10": 1.34, "optB88-vdW": 0.99, "RPBE": 2.59}, {"member": "Ni₂Al₃(10-11)", "rev-vdW-DF2": 1.37, "r²SCAN+rVV10": 1.64, "optB88-vdW": 1.24, "RPBE": 2.74}, {"member": "Pt(111)", "rev-vdW-DF2": 1.81, "r²SCAN+rVV10": 1.88, "optB88-vdW": 1.83, "RPBE": 3.63}, {"member": "RhAl(110)", "rev-vdW-DF2": 2.52, "r²SCAN+rVV10": 2.83, "optB88-vdW": 2.52, "RPBE": 4.13}, {"member": "RuAl(100)", "rev-vdW-DF2": 2.1, "r²SCAN+rVV10": 2.63, "optB88-vdW": 1.94, "RPBE": 3.42}, {"member": "η₂-CuAl(001)", "rev-vdW-DF2": 1.75, "r²SCAN+rVV10": 2.12, "optB88-vdW": 1.57, "RPBE": 3.2}, {"member": "θ-CuAl₂(101)", "rev-vdW-DF2": 2.9, "r²SCAN+rVV10": 3.25, "optB88-vdW": 2.82, "RPBE": 4.32}], "agreement": {"margin": 0.05, "all methods but RPBE": {"on_each_member's_sign": {"agree": 12, "disagree": 0}, "on_each_pair's_order": {"agree": 61, "disagree": 2, "too_close_to_tell": 3}}, "all methods": {"on_each_member's_sign": {"agree": 12, "disagree": 0}, "on_each_pair's_order": {"agree": 57, "disagree": 5, "too_close_to_tell": 4}}, "r²SCAN+rVV10 against rev-vdW-DF2": {"on_each_member's_sign": {"agree": 12, "disagree": 0}, "on_each_pair's_order": {"agree": 63, "disagree": 1, "too_close_to_tell": 2}, "mean_difference": 0.289, "mean_absolute_difference_as_percent_of_the_mean_size": 13.6, "mean_absolute_difference_in_changes_between_members_as_percent_of_their_mean_size": 15.8}, "optB88-vdW against rev-vdW-DF2": {"on_each_member's_sign": {"agree": 12, "disagree": 0}, "on_each_pair's_order": {"agree": 63, "disagree": 1, "too_close_to_tell": 2}, "mean_difference": -0.055, "mean_absolute_difference_as_percent_of_the_mean_size": 3.7, "mean_absolute_difference_in_changes_between_members_as_percent_of_their_mean_size": 12.4}, "RPBE against rev-vdW-DF2": {"on_each_member's_sign": {"agree": 12, "disagree": 0}, "on_each_pair's_order": {"agree": 59, "disagree": 4, "too_close_to_tell": 3}, "mean_difference": 1.56, "mean_absolute_difference_as_percent_of_the_mean_size": 73.3, "mean_absolute_difference_in_changes_between_members_as_percent_of_their_mean_size": 25.7}}}]}